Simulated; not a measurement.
{"formula": "Tl2Ni(CN)4", "space_group": "P2_1/c", "property": "effective masses", "method": {"name": "r²SCAN without spin–orbit coupling or phonons, as the bare bands' conductivity masses, averaged over each edge's carriers at 300 K", "program": "The DFT code and BoltzTraP2 26.3.1"}, "notes": ["A carrier's mass is the harmonic mean over directions.", "The distance to the next band is the least at one k-point, among the states within 0.1 eV of the edge.", "Spin–orbit coupling on its heavy atoms can change the masses markedly.", "Coordinates of k are in the reciprocal axes of the conventional cell.", "The remaining notes are on the crystal's structure and ground state.", "The gap in r²SCAN is typically 20 to 30% too narrow, by our tests.", "With spin–orbit coupling a gap in r²SCAN is usually too narrow, so it needn't be nearer the real one than the gap without."], "caution": "Some of these results are doubtful; see the notes after them.", "values": {"electron_mass_mₑ": 0.87, "electron_masses_by_direction_mₑ": {"along b": 0.38, "along a": 1.3, "normal to the ab plane": 16}, "electron_density_of_states_mass_mₑ": 3.4, "effective_density_of_conduction_states_at_300_K_per_cm3": 1.6e+20, "conduction_bottom_at": "near k = (0.03, 0.5, −0.3)", "distance_to_the_next_conduction_band_eV": 0.0, "hole_mass_mₑ": 4.1, "hole_masses_by_direction_mₑ": {"along b": 2.6, "at 7° from the normal to the ab plane": 5.3, "at 7° from a": 6.0}, "hole_density_of_states_mass_mₑ": 4.0, "effective_density_of_valence_states_at_300_K_per_cm3": 2e+20, "valence_top_at": "Γ", "distance_to_the_next_valence_band_eV": 0.0}, "structure": {"cell": {"a": 6.222, "b": 7.143, "c": 9.762, "beta": 112.58}, "sites": [["Tl", "4e", 0.3046, 0.157, 0.5793], ["Ni", "2a", 0, 0, 0], ["C", "4e", 0.0041, 0.4998, 0.6896], ["C", "4e", 0.2521, 0.6586, 0.5605], ["N", "4e", 0.0077, 0.0005, 0.3097], ["N", "4e", 0.4102, 0.739, 0.1003]], "relaxed_in": "r²SCAN", "starting_structure": "a measured one from the Crystallography Open Database"}, "ground_state": {"method": "r²SCAN", "program": "dft", "energy_above_hull_meV_per_atom": 211, "magnetic_order": "none"}, "notes_on_the_results": {"notes": ["Two bands meet at the conduction bottom, to within 5 meV."], "on_the_method": {"known_error": "We have no test on bands as narrow as its holes', whose masses depend strongly on the functional, and whose real carriers often hop as small polarons."}}, "run_times": {"this_property": ["r²SCAN single point with band energies, 6 runs (22 atoms, 24 k-points): from 8 s (bands at 48 k-points) to 22 s (bands at 320 k-points) on 16 vCPUs (AMD EPYC), summing to 1.7 min.", "r²SCAN single point with band energies (22 atoms, 24 k-points, bands at 1 k-point): 12 s on 4 vCPUs (AMD EPYC).", "BoltzTraP2, band interpolation and Boltzmann transport (22 atoms, 4 bands, 805 irreducible k-points): 37 s on 4 vCPUs (AMD EPYC).", "Together these used 31 vCPU-minutes."]}}